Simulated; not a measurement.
{"formula": "Ba3Sr6Ca2", "space_group": "C2/m", "property": "Bader charges", "method": {"name": "r²SCAN, with Bader's analysis of the density", "program": "our DFT code", "known_error": "In our tests on over 100 crystals, our DFT code's and VASP's mean charges of an element differed by 0.01 e in the median, and by about 0.3 e at most, in perchlorates, where our DFT code's match a calculation with all the electrons."}, "notes": ["Sites are numbered by element in the order of the structure's list, and are given only where an element's atoms differ by 0.05 e or more.", "A range is over the atoms of one site, which the magnetic order or its distortion makes unlike.", "A Bader charge is not an oxidation state: in a salt it's usually smaller, and in an alloy it also counts how the atoms share the space.", "Our own script averages the atoms' charges, and gives any maximum of the density on a bond between two like atoms of a non-metal or metalloid to those atoms.", "Electrons between the atoms, as in an electride, count as an atom's unless the density has a maximum there."], "caution": "The crystal's structure or ground state is in some doubt; see the notes after the results.", "structure": {"cell": {"a": 21.4, "b": 4.087, "c": 14.283, "beta": 91.4}, "sites": [["Ba", "2a", 0, 0, 0], ["Ba", "4i", 0.3614, 0, 0.1801], ["Sr", "4i", 0.0397, 0, 0.2847], ["Sr", "4i", 0.3183, 0, 0.8875], ["Sr", "4i", 0.4054, 0, 0.4632], ["Ca", "4i", 0.2226, 0, 0.377]], "relaxed_in": "r²SCAN", "starting_structure": "a calculated one from the Alexandria database"}, "values": {"mean_charges_e": {"Ba": 0.12, "Sr": 0.14, "Ca": -0.61}, "charges_of_unlike_sites_e": {"Sr1": 0.11, "Sr2": {"from": 0.11, "to": 0.2}, "Sr3": 0.16, "Ca": {"from": -0.65, "to": -0.57}}, "mean_basin_volumes_Å3": {"Ba": 58.7, "Sr": 53.3, "Ca": 64.3}}, "ground_state": {"method": "r²SCAN", "program": "our DFT code", "energy_above_hull_meV_per_atom": 44, "magnetic_order": "antiferromagnetic"}, "notes_on_the_results": {"notes": ["The remaining notes are on the crystal's structure and ground state.", "Only some starts reach its moments, and DFT often gives such a metal moments that the real one lacks, so this one's may not be real.", "In its magnetic order, a distortion shifts atoms by up to 0.08 Å, which is averaged out in the structure that is given."]}, "run_times": {"this_property": ["Our DFT code, r²SCAN single point with Bader charges, with its SCF unconverged (44 atoms, 48 k-points, spin-polarised): 30 min on 16 vCPUs (AMD EPYC).", "Our DFT code, r²SCAN single point with Bader charges (44 atoms, 48 k-points, spin-polarised): 46 min on 32 vCPUs (AMD EPYC).", "Together these used 33 vCPU-hours."]}}